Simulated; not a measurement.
{"formula": "CsTlNpSe3", "space_group": "P2_1/m", "property": "altermagnetism and spin splitting", "method": {"name": "r²SCAN+rVV10", "program": "dft", "known_error": "Its classing of a given order agreed with a second analysis for all 137 antiferromagnets in our tests, so it is as sure as the calculated order and structure."}, "notes": ["These values belong to the calculated collinear order, which may well not be the real one, and another order would have others.", "The values leave out spin–orbit coupling.", "The remaining notes are on the crystal's structure and ground state.", "A partly filled 5f shell has several states in r²SCAN, and a calculation can end in one that is up to 0.1 eV per atom above the lowest, with another gap and another ranking of the magnetic orders.", "The moments on neptunium are the spins alone, without the orbital moment, which opposes the spin and is usually as large or larger. The real moments on neptunium, and their order, may be quite different, or they may vanish.", "r²SCAN puts the filled 5f levels of neptunium too high and the empty ones too low, so the real gap may be much wider than r²SCAN's.", "r²SCAN+rVV10 can choose the wrong magnetic order, or give one to a crystal that really has none."], "caution": "The crystal's structure or ground state is in some doubt; see the notes after the results.", "structure": {"cell": {"a": 8.942, "b": 4.282, "c": 10.433, "beta": 97.1}, "sites": [["Cs", "2e", 0.0899, 0.25, 0.1854], ["Tl", "2e", 0.752, 0.25, 0.5054], ["Np", "2e", 0.4134, 0.25, 0.8276], ["Se", "2e", 0.1489, 0.25, 0.6701], ["Se", "2e", 0.4758, 0.25, 0.3107], ["Se", "2e", 0.6859, 0.25, 0.0121]], "relaxed_in": "r²SCAN+rVV10", "starting_structure": "a calculated one from the Alexandria database"}, "values": {"is_altermagnet": false, "largest_spin_moment_within_a_sphere_μB": 3.03}, "ground_state": {"method": "r²SCAN+rVV10", "program": "dft", "energy_above_hull_meV_per_atom": 0, "magnetic_order": "antiferromagnetic", "kind_of_order_is_decided_in_this_method": false}, "notes_on_the_results": {"notes": ["In the calculated order, spins are parallel out to 4.28 Å, and opposed in all of the Np–Np pairs at 4.31 Å. The real crystal's pattern can be another.", "It isn't an altermagnet, since a translation takes one spin's atoms to the other's, which makes the two spins' bands the same at every k-point. None of the orders that were searched is one.", "The remaining notes are on the crystal's structure and ground state.", "The magnetic order is undecided, since the lowest states are too close to rank with confidence.", "The gap depends on the order: in r²SCAN+rVV10 and on the same k-points, another state, with a net moment of 0.8 μB per formula unit, has a gap that is 0.08 eV narrower."]}}